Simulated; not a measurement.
{"material": "amorphous Nb₂O₅ on SiGe₃", "family": "amorphous insulators on silicon, germanium and other cubic channels", "design": {"channel": "SiGe3", "host": "Nb", "guest": null, "share": 0.2, "nitrogen": 0}, "what": "one periodic stack of amorphous Nb₂O₅ and SiGe₃(001), with two interfaces", "formula": "Nb34Ge64O101Si24", "method": "A stack is periodic, with two abrupt interfaces on SiGe₃(001), and has no native oxide, interlayer, hydrogen or fixed charge. The insulator has just enough extra anions to take the electrons of the faces' cut bonds. The channel is an unstrained, ordered cell of eight atoms, and not a random alloy. The insulator was melted and quenched between the faces by the learned potential PET-MAD, with every mass set to 25 u, under restraints that keep the channel whole, its back bonds free of anions, the anions apart and the film unpolarised. Then r²SCAN relaxed it for up to about eight steps at one k-point, with the channel's inner planes held, and lined up the two sides by the potentials at their atoms. The insulator's edges are medians over 6 cells of the glass alone, which PET-MAD quenched and r²SCAN relaxed. They are from PBE0 with 1/ε∞ of exact exchange, in one snapshot of PET-MAD's zero-point and 300 K vibrations. The channel's edges are HSE06's at r²SCAN's lattice, with the valence edge raised as spin–orbit coupling raises r²SCAN's. The code is our DFT code, but for the channel's lattice and spin–orbit shift and the glass's ε∞, which are VASP's.", "check_against_measurements": {"summary": "This method failed its check, against internal photoemission from one group on 12 channels and photoemission from seven groups on silicon. Between channels, a change in the insulator's conduction edge over the channel's valence edge was 0.68 eV off (root mean square), where 0.5 was allowed and predicting no change gives 0.70. A change of insulator was 0.69 eV off for electrons, against 0.64, and 0.87 for holes, against 0.92. Without silica, both were about twice as far off as predicting no change. Against internal photoemission, the conduction edges of insulators other than silica lay 0.5 eV too low on silicon, on average, and 0.5 eV too high on germanium. Barriers for holes were 0.7 eV too high on average, and Al₂O₃'s and HfO₂'s on silicon 0.9 to 2.3 eV too high. Nine of the alloy channels weren't compared, SiGe among them. The channel's gap, which the barrier for electrons subtracts, is unchecked, as are the density, the permittivity and the bonds.", "properties": {}}, "caveats": ["The potential feels no long-range field, and it sets where the ions near the interface end up, and so the interface's dipole. Melting eight pairs again in r²SCAN moved their mean barriers by up to 0.7 eV, and the standard errors leave that out.", "A stack has a gap if r²SCAN gives it over 0.3 eV at its one k-point. The others are averaged in, and the mean is unsound if they are the majority.", "By our own rule, a cell is partly crystallised if its cations' strongest Bragg peak is over half a perfect crystal's. Glassy ones have 0.15 to 0.4 of it, and some lie between.", "The hybrid's gaps of these glasses can miss those of real films by about 2 eV either way. Silica's is 9.9 eV against a measured 8.9 (Afanas'ev and Stesmans, 2000)."], "this_stack": {"electron_barrier_ev": 0.568, "hole_barrier_ev": 3.882, "r2scan_gap_at_one_k_point_ev": 0.501}, "mean_of_all_stacks": {"electron_barrier_ev": null, "hole_barrier_ev": null, "percent_with_a_gap": 30.0}, "partly_crystallised": false, "strongest_bragg_peak_of_the_cations": 0.29, "mean_atom_of_the_channel_faces": {"bonds_to_insulator_anions": 2.062, "bonds_to_insulator_cations": 0.0, "bonds_along_the_face": 0.0, "share_with_under_four_bonds": 0.0}, "largest_force_left_ev_angstrom": 0.318, "quench_ps": 13.8, "structure_from_learned_potential": {"lattice_angstrom": [[11.229, 0.0, 0.0], [0.0, 11.229, 0.0], [0.0, 0.0, 43.058]], "sites_fractional": [["Ge", 0.0221, 0.0218, 0.3223], ["Ge", 0.2246, 0.2321, 0.3273], ["Ge", 0.9672, 0.4894, 0.3253], ["Ge", 0.2584, 0.7864, 0.3256], ["Ge", 0.4942, 0.965, 0.3263], ["Ge", 0.7824, 0.2594, 0.3262], ["Ge", 0.5234, 0.5251, 0.3255], ["Ge", 0.7284, 0.732, 0.3217], ["Ge", 0.3783, 0.1219, 0.2971], ["Ge", 0.3662, 0.6263, 0.2957], ["Ge", 0.8794, 0.1273, 0.2897], ["Ge", 0.8658, 0.6194, 0.2895], ["Si", 0.1232, 0.3819, 0.2956], ["Si", 0.1313, 0.8864, 0.2896], ["Si", 0.6306, 0.373, 0.296], ["Si", 0.6227, 0.8708, 0.2893], ["Si", 0.2566, 0.0069, 0.2604], ["Si", 0.2474, 0.4993, 0.2627], ["Si", 0.7493, 0.9991, 0.2606], ["Si", 0.7427, 0.4924, 0.2601], ["Ge", 0.0068, 0.2574, 0.2604], ["Ge", 0.0014, 0.7521, 0.2611], ["Ge", 0.502, 0.2508, 0.2635], ["Ge", 0.4943, 0.7452, 0.2604], ["Ge", 0.1264, 0.1236, 0.2282], ["Ge", 0.3736, 0.3764, 0.2282], ["Ge", 0.1264, 0.6236, 0.2282], ["Ge", 0.3736, 0.8764, 0.2282], ["Ge", 0.6264, 0.1236, 0.2282], ["Ge", 0.8736, 0.3764, 0.2282], ["Ge", 0.6264, 0.6236, 0.2282], ["Ge", 0.8736, 0.8764, 0.2282], ["Ge", 0.0014, 0.9986, 0.1949], ["Ge", 0.2486, 0.2514, 0.1949], ["Ge", 0.0014, 0.4986, 0.1949], ["Ge", 0.2486, 0.7514, 0.1949], ["Ge", 0.5014, 0.9986, 0.1949], ["Ge", 0.7486, 0.2514, 0.1949], ["Ge", 0.5014, 0.4986, 0.1949], ["Ge", 0.7486, 0.7514, 0.1949], ["Ge", 0.3736, 0.1236, 0.1623], ["Ge", 0.3736, 0.6236, 0.1623], ["Ge", 0.8736, 0.1236, 0.1623], ["Ge", 0.8736, 0.6236, 0.1623], ["Si", 0.1264, 0.3764, 0.1623], ["Si", 0.1264, 0.8764, 0.1623], ["Si", 0.6264, 0.3764, 0.1623], ["Si", 0.6264, 0.8764, 0.1623], ["Si", 0.2486, 0.9986, 0.1304], ["Si", 0.2486, 0.4986, 0.1304], ["Si", 0.7486, 0.9986, 0.1304], ["Si", 0.7486, 0.4986, 0.1304], ["Ge", 0.0014, 0.2514, 0.1304], ["Ge", 0.0014, 0.7514, 0.1304], ["Ge", 0.5014, 0.2514, 0.1304], ["Ge", 0.5014, 0.7514, 0.1304], ["Ge", 0.1264, 0.1236, 0.0978], ["Ge", 0.3736, 0.3764, 0.0978], ["Ge", 0.1264, 0.6236, 0.0978], ["Ge", 0.3736, 0.8764, 0.0978], ["Ge", 0.6264, 0.1236, 0.0978], ["Ge", 0.8736, 0.3764, 0.0978], ["Ge", 0.6264, 0.6236, 0.0978], ["Ge", 0.8736, 0.8764, 0.0978], ["Ge", 0.9968, 0.0088, 0.0656], ["Ge", 0.2506, 0.2488, 0.0649], ["Ge", 0.9939, 0.5096, 0.0646], ["Ge", 0.2469, 0.7519, 0.0644], ["Ge", 0.5004, 0.0041, 0.0647], ["Ge", 0.7398, 0.2565, 0.0637], ["Ge", 0.5037, 0.5032, 0.0628], ["Ge", 0.7496, 0.7494, 0.0641], ["Ge", 0.373, 0.1227, 0.0312], ["Ge", 0.3711, 0.6248, 0.031], ["Ge", 0.8607, 0.1238, 0.0327], ["Ge", 0.8552, 0.6132, 0.0285], ["Si", 0.1316, 0.3873, 0.0367], ["Si", 0.1313, 0.894, 0.0352], ["Si", 0.6312, 0.3873, 0.0276], ["Si", 0.63, 0.8854, 0.0338], ["Si", 0.2726, 0.9789, 0.9988], ["Si", 0.2639, 0.4791, 0.0009], ["Si", 0.7659, 0.9778, 0.9986], ["Si", 0.7733, 0.428, 0.9857], ["Ge", 0.9874, 0.274, 0.0095], ["Ge", 0.9767, 0.7835, 0.0103], ["Ge", 0.4763, 0.2742, 0.0004], ["Ge", 0.4844, 0.7798, 0.004], ["O", 0.7706, 0.983, 0.4068], ["O", 0.5965, 0.4312, 0.488], ["O", 0.4116, 0.6653, 0.9169], ["O", 0.1854, 0.3558, 0.8692], ["O", 0.3555, 0.6028, 0.8567], ["O", 0.5861, 0.9822, 0.789], ["Nb", 0.7697, 0.7801, 0.869], ["O", 0.5441, 0.4692, 0.5652], ["O", 0.2043, 0.5369, 0.97], ["O", 0.3447, 0.3623, 0.994], ["O", 0.3709, 0.8796, 0.9895], ["O", 0.9926, 0.5184, 0.8971], ["O", 0.4228, 0.3591, 0.4268], ["O", 0.9877, 0.2776, 0.8621], ["O", 0.2089, 0.6422, 0.7343], ["O", 0.6892, 0.8133, 0.8329], ["O", 0.0695, 0.7803, 0.9758], ["O", 0.2879, 0.1489, 0.7625], ["O", 0.4421, 0.3452, 0.7599], ["Nb", 0.4158, 0.0414, 0.7674], ["O", 0.7757, 0.1509, 0.356], ["Nb", 0.4623, 0.6851, 0.8185], ["O", 0.5609, 0.7328, 0.9704], ["O", 0.0117, 0.0679, 0.8571], ["O", 0.4994, 0.4604, 0.6776], ["O", 0.6703, 0.311, 0.7106], ["O", 0.6908, 0.825, 0.7407], ["O", 0.2329, 0.5412, 0.9016], ["O", 0.3315, 0.641, 0.7953], ["O", 0.9801, 0.5962, 0.3555], ["Nb", 0.677, 0.1822, 0.9441], ["O", 0.5481, 0.7436, 0.7847], ["Nb", 0.1576, 0.1864, 0.8561], ["O", 0.4818, 0.05, 0.9129], ["Nb", 0.5355, 0.8022, 0.7224], ["Nb", 0.8262, 0.5627, 0.9165], ["O", 0.0234, 0.5445, 0.8382], ["Nb", 0.1879, 0.5931, 0.7711], ["O", 0.6146, 0.2876, 0.8318], ["O", 0.9738, 0.6031, 0.9468], ["Nb", 0.6229, 0.5136, 0.6039], ["Nb", 0.1977, 0.8995, 0.8204], ["O", 0.4529, 0.1608, 0.8009], ["O", 0.4311, 0.5979, 0.4568], ["Nb", 0.9268, 0.4261, 0.8616], ["O", 0.5712, 0.5615, 0.83], ["Nb", 0.7102, 0.818, 0.784], ["O", 0.4609, 0.4781, 0.3613], ["Nb", 0.908, 0.9714, 0.8273], ["O", 0.3685, 0.3787, 0.8259], ["O", 0.6507, 0.4275, 0.7738], ["O", 0.8698, 0.3585, 0.6698], ["Nb", 0.6231, 0.1163, 0.8154], ["O", 0.3209, 0.9213, 0.7929], ["O", 0.8262, 0.4332, 0.8249], ["O", 0.8002, 0.798, 0.3547], ["Nb", 0.7667, 0.9848, 0.3677], ["O", 0.8781, 0.3728, 0.3411], ["O", 0.4224, 0.9134, 0.7368], ["O", 0.108, 0.7381, 0.7973], ["O", 0.9124, 0.4033, 0.9942], ["O", 0.3435, 0.8703, 0.8975], ["Nb", 0.4965, 0.9297, 0.8812], ["O", 0.8343, 0.9295, 0.7885], ["Nb", 0.1158, 0.5102, 0.9316], ["O", 0.2221, 0.4214, 0.7737], ["Nb", 0.6633, 0.4298, 0.8154], ["Nb", 0.9341, 0.0579, 0.8987], ["O", 0.7834, 0.0913, 0.8286], ["O", 0.7453, 0.2992, 0.9676], ["O", 0.6653, 0.3829, 0.6305], ["Nb", 0.9855, 0.7639, 0.367], ["O", 0.1837, 0.2255, 0.8168], ["O", 0.0143, 0.557, 0.7752], ["Nb", 0.3198, 0.2957, 0.7864], ["O", 0.9533, 0.95, 0.3548], ["O", 0.5509, 0.0409, 0.8524], ["O", 0.9785, 0.9471, 0.9287], ["O", 0.752, 0.5814, 0.5935], ["Nb", 0.5405, 0.6118, 0.9399], ["O", 0.5128, 0.1336, 0.7383], ["Nb", 0.4191, 0.3374, 0.3825], ["O", 0.3801, 0.4052, 0.5032], ["O", 0.1366, 0.7399, 0.9132], ["O", 0.0383, 0.1906, 0.9766], ["O", 0.6071, 0.238, 0.9082], ["O", 0.6257, 0.6328, 0.3392], ["O", 0.5086, 0.4778, 0.9589], ["O", 0.8088, 0.6838, 0.7912], ["O", 0.9797, 0.7666, 0.4061], ["Nb", 0.329, 0.4356, 0.8653], ["O", 0.0986, 0.1328, 0.9078], ["Nb", 0.5248, 0.3827, 0.5274], ["O", 0.3102, 0.2406, 0.9394], ["O", 0.8568, 0.7456, 0.9143], ["Nb", 0.7234, 0.3933, 0.6727], ["O", 0.5387, 0.6224, 0.6302], ["O", 0.2277, 0.0227, 0.8473], ["O", 0.5213, 0.2331, 0.3708], ["Nb", 0.595, 0.2754, 0.7479], ["O", 0.3279, 0.1866, 0.8767], ["O", 0.0552, 0.9725, 0.8052], ["O", 0.3786, 0.8713, 0.341], ["O", 0.2725, 0.2931, 0.3633], ["O", 0.4449, 0.8126, 0.8462], ["O", 0.6269, 0.841, 0.8931], ["Nb", 0.2859, 0.7192, 0.8874], ["Nb", 0.1562, 0.1798, 0.9463], ["O", 0.7135, 0.5634, 0.6798], ["O", 0.6005, 0.9703, 0.3567], ["Nb", 0.0063, 0.7799, 0.9362], ["Nb", 0.5513, 0.6063, 0.6754], ["O", 0.523, 0.2086, 0.9641], ["O", 0.8671, 0.879, 0.9901], ["O", 0.1532, 0.7756, 0.3561], ["O", 0.2195, 0.0409, 0.9675], ["O", 0.6628, 0.6078, 0.9093], ["O", 0.8034, 0.4178, 0.8931], ["O", 0.8275, 0.1543, 0.918], ["O", 0.4398, 0.3844, 0.894], ["O", 0.1188, 0.1261, 0.3402], ["O", 0.4963, 0.6436, 0.7196], ["O", 0.5505, 0.2357, 0.5339], ["Nb", 0.9684, 0.651, 0.8083], ["Nb", 0.453, 0.4506, 0.4644], ["O", 0.5567, 0.8043, 0.6813], ["O", 0.6876, 0.197, 0.7769], ["O", 0.9232, 0.8044, 0.8389], ["O", 0.7595, 0.5243, 0.9578], ["O", 0.7095, 0.0354, 0.9673], ["O", 0.8378, 0.9499, 0.8756], ["Nb", 0.4302, 0.2154, 0.9092], ["O", 0.1042, 0.3516, 0.9373], ["O", 0.2005, 0.7804, 0.8524], ["O", 0.813, 0.6236, 0.866]]}, "structure_after_r2scan": {"lattice_angstrom": [[11.229, 0.0, 0.0], [0.0, 11.229, 0.0], [0.0, 0.0, 43.058]], "sites_fractional": [["Ge", 0.0229, 0.0198, 0.3216], ["Ge", 0.2239, 0.2306, 0.3261], ["Ge", 0.968, 0.488, 0.3251], ["Ge", 0.261, 0.7863, 0.325], ["Ge", 0.4951, 0.9639, 0.3258], ["Ge", 0.7832, 0.258, 0.3261], ["Ge", 0.5242, 0.5228, 0.326], ["Ge", 0.7283, 0.7303, 0.3216], ["Ge", 0.3794, 0.1213, 0.2973], ["Ge", 0.3673, 0.624, 0.2962], ["Ge", 0.878, 0.125, 0.2898], ["Ge", 0.8668, 0.6186, 0.2897], ["Si", 0.1238, 0.3813, 0.2955], ["Si", 0.1337, 0.8855, 0.2895], ["Si", 0.6311, 0.3721, 0.2965], ["Si", 0.6231, 0.8697, 0.2895], ["Si", 0.2573, 0.0072, 0.2601], ["Si", 0.2478, 0.4991, 0.2623], ["Si", 0.7484, 0.998, 0.2601], ["Si", 0.743, 0.4925, 0.2601], ["Ge", 0.0061, 0.2565, 0.2603], ["Ge", 0.0021, 0.7521, 0.2609], ["Ge", 0.5024, 0.2509, 0.2632], ["Ge", 0.4942, 0.7444, 0.2603], ["Ge", 0.1264, 0.1236, 0.2282], ["Ge", 0.3736, 0.3764, 0.2282], ["Ge", 0.1264, 0.6236, 0.2282], ["Ge", 0.3736, 0.8764, 0.2282], ["Ge", 0.6264, 0.1236, 0.2282], ["Ge", 0.8736, 0.3764, 0.2282], ["Ge", 0.6264, 0.6236, 0.2282], ["Ge", 0.8736, 0.8764, 0.2282], ["Ge", 0.0014, 0.9986, 0.1949], ["Ge", 0.2486, 0.2514, 0.1949], ["Ge", 0.0014, 0.4986, 0.1949], ["Ge", 0.2486, 0.7514, 0.1949], ["Ge", 0.5014, 0.9986, 0.1949], ["Ge", 0.7486, 0.2514, 0.1949], ["Ge", 0.5014, 0.4986, 0.1949], ["Ge", 0.7486, 0.7514, 0.1949], ["Ge", 0.3736, 0.1236, 0.1623], ["Ge", 0.3736, 0.6236, 0.1623], ["Ge", 0.8736, 0.1236, 0.1623], ["Ge", 0.8736, 0.6236, 0.1623], ["Si", 0.1264, 0.3764, 0.1623], ["Si", 0.1264, 0.8764, 0.1623], ["Si", 0.6264, 0.3764, 0.1623], ["Si", 0.6264, 0.8764, 0.1623], ["Si", 0.2486, 0.9986, 0.1304], ["Si", 0.2486, 0.4986, 0.1304], ["Si", 0.7486, 0.9986, 0.1304], ["Si", 0.7486, 0.4986, 0.1304], ["Ge", 0.0014, 0.2514, 0.1304], ["Ge", 0.0014, 0.7514, 0.1304], ["Ge", 0.5014, 0.2514, 0.1304], ["Ge", 0.5014, 0.7514, 0.1304], ["Ge", 0.1264, 0.1236, 0.0978], ["Ge", 0.3736, 0.3764, 0.0978], ["Ge", 0.1264, 0.6236, 0.0978], ["Ge", 0.3736, 0.8764, 0.0978], ["Ge", 0.6264, 0.1236, 0.0978], ["Ge", 0.8736, 0.3764, 0.0978], ["Ge", 0.6264, 0.6236, 0.0978], ["Ge", 0.8736, 0.8764, 0.0978], ["Ge", 0.0005, 0.0042, 0.0657], ["Ge", 0.251, 0.2468, 0.0646], ["Ge", 0.9953, 0.506, 0.0639], ["Ge", 0.2505, 0.7464, 0.0645], ["Ge", 0.5005, 0.0003, 0.0644], ["Ge", 0.7427, 0.2534, 0.0637], ["Ge", 0.5047, 0.4997, 0.0621], ["Ge", 0.7514, 0.7457, 0.0642], ["Ge", 0.3664, 0.1126, 0.0303], ["Ge", 0.3677, 0.6154, 0.0291], ["Ge", 0.8636, 0.1185, 0.0329], ["Ge", 0.8503, 0.6042, 0.0276], ["Si", 0.1301, 0.3799, 0.0347], ["Si", 0.1283, 0.8807, 0.035], ["Si", 0.6302, 0.3774, 0.0265], ["Si", 0.6256, 0.8741, 0.0334], ["Si", 0.2677, 0.9616, 0.9993], ["Si", 0.2655, 0.4644, 0.9988], ["Si", 0.7662, 0.9696, 0.0014], ["Si", 0.7696, 0.418, 0.9845], ["Ge", 0.9868, 0.2654, 0.0076], ["Ge", 0.9731, 0.7714, 0.0107], ["Ge", 0.4763, 0.2595, 1.0], ["Ge", 0.4842, 0.7659, 0.0017], ["O", 0.7734, 0.9786, 0.406], ["O", 0.5668, 0.3662, 0.4948], ["O", 0.4413, 0.6309, 0.9073], ["O", 0.1933, 0.3012, 0.8693], ["O", 0.3548, 0.5483, 0.8514], ["O", 0.5693, 0.9358, 0.7864], ["Nb", 0.7602, 0.7317, 0.868], ["O", 0.494, 0.3723, 0.5714], ["O", 0.2078, 0.5143, 0.9664], ["O", 0.3537, 0.3553, 0.9904], ["O", 0.37, 0.8682, 0.9887], ["O", 0.999, 0.4826, 0.8943], ["O", 0.4326, 0.3186, 0.4247], ["O", 0.9903, 0.2488, 0.8584], ["O", 0.1771, 0.5958, 0.7348], ["O", 0.6799, 0.7701, 0.8324], ["O", 0.06, 0.7521, 0.975], ["O", 0.2679, 0.1003, 0.759], ["O", 0.4271, 0.2923, 0.7573], ["Nb", 0.3955, 0.9922, 0.7638], ["O", 0.778, 0.152, 0.3566], ["Nb", 0.4434, 0.6375, 0.8154], ["O", 0.5506, 0.7162, 0.9661], ["O", 0.9874, 0.0372, 0.8555], ["O", 0.5071, 0.3624, 0.6951], ["O", 0.6948, 0.2258, 0.7092], ["O", 0.6711, 0.7717, 0.739], ["O", 0.2489, 0.4989, 0.8974], ["O", 0.3088, 0.6025, 0.7932], ["O", 0.9818, 0.593, 0.3556], ["Nb", 0.6774, 0.1625, 0.9447], ["O", 0.5288, 0.706, 0.7824], ["Nb", 0.1494, 0.1362, 0.8555], ["O", 0.4801, 0.0009, 0.9143], ["Nb", 0.511, 0.7311, 0.7262], ["Nb", 0.8434, 0.5285, 0.9152], ["O", 0.0265, 0.492, 0.8347], ["Nb", 0.1572, 0.5468, 0.7716], ["O", 0.5967, 0.2452, 0.8253], ["O", 0.9823, 0.566, 0.9451], ["Nb", 0.5721, 0.4253, 0.6087], ["Nb", 0.1738, 0.8488, 0.8191], ["O", 0.4287, 0.1073, 0.7982], ["O", 0.3946, 0.5286, 0.4646], ["Nb", 0.919, 0.3902, 0.8575], ["O", 0.5592, 0.5123, 0.8215], ["Nb", 0.6952, 0.7774, 0.7821], ["O", 0.4645, 0.4733, 0.3621], ["Nb", 0.8897, 0.9355, 0.8259], ["O", 0.3591, 0.3264, 0.8217], ["O", 0.643, 0.3756, 0.766], ["O", 0.874, 0.3206, 0.6676], ["Nb", 0.5978, 0.0703, 0.8131], ["O", 0.2992, 0.8778, 0.7935], ["O", 0.8132, 0.3826, 0.8215], ["O", 0.8019, 0.7964, 0.3542], ["Nb", 0.769, 0.984, 0.3669], ["O", 0.8799, 0.3707, 0.3407], ["O", 0.4007, 0.8535, 0.7368], ["O", 0.0852, 0.6971, 0.7987], ["O", 0.9099, 0.3925, 0.9918], ["O", 0.3338, 0.8312, 0.896], ["Nb", 0.4862, 0.8892, 0.8816], ["O", 0.8165, 0.8888, 0.7866], ["Nb", 0.1294, 0.4784, 0.9276], ["O", 0.2018, 0.3761, 0.7729], ["Nb", 0.6537, 0.3826, 0.8077], ["Nb", 0.9227, 0.0129, 0.8977], ["O", 0.7581, 0.0487, 0.8263], ["O", 0.7446, 0.2912, 0.9643], ["O", 0.6482, 0.3067, 0.6345], ["Nb", 0.9877, 0.7614, 0.3663], ["O", 0.1785, 0.1723, 0.8164], ["O", 0.985, 0.523, 0.7756], ["Nb", 0.303, 0.2483, 0.7825], ["O", 0.9553, 0.9485, 0.3544], ["O", 0.5282, 0.997, 0.8501], ["O", 0.983, 0.9011, 0.9255], ["O", 0.6849, 0.516, 0.5972], ["Nb", 0.5638, 0.5978, 0.9349], ["O", 0.49, 0.0815, 0.7345], ["Nb", 0.4236, 0.3251, 0.38], ["O", 0.3492, 0.3162, 0.5022], ["O", 0.1609, 0.688, 0.9153], ["O", 0.0345, 0.1813, 0.974], ["O", 0.6053, 0.1853, 0.9067], ["O", 0.6247, 0.6328, 0.3394], ["O", 0.5204, 0.4642, 0.9509], ["O", 0.7876, 0.6416, 0.7901], ["O", 0.9843, 0.765, 0.4054], ["Nb", 0.3315, 0.3825, 0.8617], ["O", 0.0844, 0.0966, 0.9063], ["Nb", 0.4835, 0.3005, 0.5301], ["O", 0.3095, 0.1939, 0.9385], ["O", 0.887, 0.7011, 0.9062], ["Nb", 0.7252, 0.3308, 0.6738], ["O", 0.4841, 0.51, 0.6408], ["O", 0.1976, 0.9668, 0.849], ["O", 0.5187, 0.2265, 0.3618], ["Nb", 0.5819, 0.2225, 0.7412], ["O", 0.3226, 0.1226, 0.8772], ["O", 0.0362, 0.935, 0.8042], ["O", 0.3803, 0.8707, 0.3409], ["O", 0.2729, 0.2908, 0.3623], ["O", 0.4328, 0.7536, 0.8476], ["O", 0.6208, 0.8058, 0.8923], ["Nb", 0.2984, 0.6739, 0.8824], ["Nb", 0.1487, 0.1469, 0.9445], ["O", 0.6928, 0.4977, 0.6831], ["O", 0.6021, 0.9706, 0.356], ["Nb", 0.0238, 0.7382, 0.934], ["Nb", 0.5257, 0.5152, 0.6841], ["O", 0.5238, 0.1939, 0.9632], ["O", 0.8681, 0.8737, 0.992], ["O", 0.1554, 0.7725, 0.3553], ["O", 0.203, 0.0117, 0.9678], ["O", 0.693, 0.5996, 0.901], ["O", 0.806, 0.388, 0.893], ["O", 0.8267, 0.1133, 0.9185], ["O", 0.4434, 0.3265, 0.8892], ["O", 0.1162, 0.1273, 0.3394], ["O", 0.4733, 0.5708, 0.7278], ["O", 0.5198, 0.1541, 0.5332], ["Nb", 0.9421, 0.6108, 0.8113], ["Nb", 0.4328, 0.3825, 0.4669], ["O", 0.5296, 0.711, 0.6851], ["O", 0.6596, 0.1456, 0.7724], ["O", 0.9159, 0.7716, 0.8371], ["O", 0.756, 0.5158, 0.9553], ["O", 0.7069, 0.0231, 0.9697], ["O", 0.8231, 0.9064, 0.8742], ["Nb", 0.4271, 0.1653, 0.9081], ["O", 0.1189, 0.3209, 0.9332], ["O", 0.1924, 0.7278, 0.8514], ["O", 0.8262, 0.5837, 0.8527]]}, "definitions": "The barrier for holes is the channel's valence edge less the insulator's, and that for electrons is the insulator's conduction edge less the channel's. By our own rule, the glass's valence edge passes over one filled level for every 20 anions, which in oxides usually puts it 0.2 to 0.7 eV under the highest, and with nitrogen can put it further. Its conduction edge passes over up to as many empty levels that are spread over fewer than ten atoms.", "notes_on_the_results": {"why_null": "Most of this design's stacks have no gap, so charge can cross their interfaces and pin the line-up. The mean barriers are left null, as are those of each stack with no gap."}, "run_times": ["r²SCAN and HSE06 on the channel's crystal in our DFT code (8 atoms): 227 s on 16 vCPUs (AMD EPYC).", "melt, quench and vibrations of the glass with PET-MAD, 6 runs (98 atoms): 1,696 to 1,790 s each on 4 vCPUs (Intel Xeon).", "r²SCAN relaxation of the glass in our DFT code, 6 runs (98 atoms): 217 to 749 s each on 16 vCPUs (AMD EPYC, Intel Xeon).", "levels of the glass in our DFT code, once with HSE06 and twice with dielectric-dependent PBE0, 6 runs (98 atoms): 242 to 459 s each on 16 vCPUs (AMD EPYC).", "melt and quench of the insulator on the channel with PET-MAD, 10 runs (223 atoms): 656 to 1,384 s each on 16 vCPUs (AMD EPYC, Intel Xeon).", "r²SCAN relaxation of the stack in our DFT code, 10 runs (223 atoms): 254 to 726 s each on 16 vCPUs (AMD EPYC, Intel Xeon)."]}